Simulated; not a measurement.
{"series": "Scattering at the faces of CoSi2 (fluorite), with one adsorbed H in the cell", "what_changes": "the face", "about": "These values are gathered from the members' own records, and the series may have further members that aren't given here. A pair of members is compared in the methods that have both. The methods disagree on it if two put it in opposite orders, each by more than any stated margin, and it's otherwise too close to tell if one is within that margin. Signs are counted likewise. A percentage is null where the mean size is within the margin. Agreement between methods doesn't show that they're right.", "quantities": [{"quantity": "the defect's cross-section, in Å²", "methods_and_checks": ["Plane-wave PAW DFT in the DFT code gave the probabilities with which the face reflects each Bloch state at the Fermi level of a half-infinite crystal into each other one. Boltzmann's equation then gave what that costs a current along the face, with the crystal's own band velocities and one mean free path for all states. Nothing is fitted. Structures were relaxed in r²SCAN (with rVV10 under a sheet), in cells about 1 nm wide, but for steps and ordered layers. A learned potential first relaxed any defects and roughness, and annealed or melted any cover that was laid at random, which may have ordered. All methods share those structures. Faces and their endings were chosen by their geometry, and not by their energies. drift_lost is 0 for a face that keeps every electron's velocity along it, and 1 for a diffuse one, and it passes 1 where electrons are turned back. One minus it is the specularity that gives a thick film the same resistivity under Fuchs' boundary condition on this crystal's own Fermi surface. That isn't the one that the free-electron formula would fit, nor the share that keeps its wavevector. The added resistivity times the thickness is for one such face on a film that is much thicker than the mean free path, and doesn't depend on that path. Both are means over the current's directions in the face, unless one is named. A point defect's cross-section is the rise in drift_lost over the flat bare face's, times the area for each defect. The atoms are frozen. Left out are roughness on scales beyond the cell, any conduction by surface states or by a covering layer itself, collisions while an electron lingers at the face, and a thin film's own quantised bands. This method missed its lab check. The main method differed from 14 measured rises in resistivity of thin single-crystal films, of 6 elemental metals, by a factor of 1.8 on average (all too low), with a guessed roughness or cover and the other face diffuse. In the one magnet it was over fourfold too low. It differed from 12 measured effects of covering or roughening a face by a factor of 2.0 on average, and on differences between one metal's covers did hardly better than predicting none. Nearly all of those measurements are from one laboratory. No compound has a firm check. Earlier calculations of scattering at faces missed too. For adsorbates in eight small cells, a cutoff of 570 eV, a thicker slab and a denser self-consistent mesh each moved drift_lost by at most 1.5%, four times the summed k-points by at most 3% (but one bare face's by 7%), and a deeper and finer relaxation by at most 6%. Cells 1.5 times as wide moved it by at most 3% for four rough faces and by +13% for an oxidised one, and raised four lone adsorbates' cross-sections by 0 to 23%. A smearing of 0.2 eV can itself change a face's reflections. Quantum wave packets, in tight-binding models fitted to DFT, were run on wide unrelaxed films 4 to 10 nm thick, with a lifetime of 15 fs. Their rise over the bulk's resistivity was the following multiple of this model's for the same finite film: 1.07 to 1.4 for rough Cu(111) and Cu(100), 1.4 to 1.6 for rough Rh(111), 1.6 to 2.4 for rough Mo(100), 0.8 to 0.9 for flat Cu(111), 1.2 to 1.3 for flat Rh(111), and 1.6 to 1.9 for flat Mo(100). On flat Cu(100) they gave a rise of 2 to 4%, where this model gives under 0.5%."], "members": [{"member": "CoSi2(111), ending in Si that lies 0.77 Å above the next layer, of Co", "note": "It has one in each 147 Å².", "r²SCAN": 7.8, "PBEsol": 7.3, "LAK": 7.6}, {"member": "CoSi2(100), ending in Si", "note": "It has one in each 113 Å². In this cell the flat bare face is reconstructed, with its outermost atoms 0.23 Å rms off the crystal's period. It may differ in another cell or when warm.", "r²SCAN": -9.9, "PBEsol": -10.2, "LAK": -9.4}, {"member": "CoSi2(110)", "note": "It has one in each 120 Å². In this cell the flat bare face is reconstructed, with its outermost atoms 0.06 Å rms off the crystal's period. It may differ in another cell or when warm.", "r²SCAN": 20.7, "PBEsol": 19.6, "LAK": 21.6}], "agreement": {"margin": 1.5, "all methods": {"on_each_member's_sign": {"agree": 3, "disagree": 0}, "on_each_pair's_order": {"agree": 3, "disagree": 0}}, "PBEsol against r²SCAN": {"on_each_member's_sign": {"agree": 3, "disagree": 0}, "on_each_pair's_order": {"agree": 3, "disagree": 0}, "mean_difference": -0.633, "mean_absolute_difference_as_percent_of_the_mean_size": 4.9, "mean_absolute_difference_in_changes_between_members_as_percent_of_their_mean_size": 2.6}, "LAK against r²SCAN": {"on_each_member's_sign": {"agree": 3, "disagree": 0}, "on_each_pair's_order": {"agree": 3, "disagree": 0}, "mean_difference": 0.4, "mean_absolute_difference_as_percent_of_the_mean_size": 4.2, "mean_absolute_difference_in_changes_between_members_as_percent_of_their_mean_size": 3.6}}}, {"quantity": "the rise in resistivity times thickness for one defect on each nm², in µΩ cm nm", "methods_and_checks": ["Plane-wave PAW DFT in the DFT code gave the probabilities with which the face reflects each Bloch state at the Fermi level of a half-infinite crystal into each other one. Boltzmann's equation then gave what that costs a current along the face, with the crystal's own band velocities and one mean free path for all states. Nothing is fitted. Structures were relaxed in r²SCAN (with rVV10 under a sheet), in cells about 1 nm wide, but for steps and ordered layers. A learned potential first relaxed any defects and roughness, and annealed or melted any cover that was laid at random, which may have ordered. All methods share those structures. Faces and their endings were chosen by their geometry, and not by their energies. drift_lost is 0 for a face that keeps every electron's velocity along it, and 1 for a diffuse one, and it passes 1 where electrons are turned back. One minus it is the specularity that gives a thick film the same resistivity under Fuchs' boundary condition on this crystal's own Fermi surface. That isn't the one that the free-electron formula would fit, nor the share that keeps its wavevector. The added resistivity times the thickness is for one such face on a film that is much thicker than the mean free path, and doesn't depend on that path. Both are means over the current's directions in the face, unless one is named. A point defect's cross-section is the rise in drift_lost over the flat bare face's, times the area for each defect. The atoms are frozen. Left out are roughness on scales beyond the cell, any conduction by surface states or by a covering layer itself, collisions while an electron lingers at the face, and a thin film's own quantised bands. This method missed its lab check. The main method differed from 14 measured rises in resistivity of thin single-crystal films, of 6 elemental metals, by a factor of 1.8 on average (all too low), with a guessed roughness or cover and the other face diffuse. In the one magnet it was over fourfold too low. It differed from 12 measured effects of covering or roughening a face by a factor of 2.0 on average, and on differences between one metal's covers did hardly better than predicting none. Nearly all of those measurements are from one laboratory. No compound has a firm check. Earlier calculations of scattering at faces missed too. For adsorbates in eight small cells, a cutoff of 570 eV, a thicker slab and a denser self-consistent mesh each moved drift_lost by at most 1.5%, four times the summed k-points by at most 3% (but one bare face's by 7%), and a deeper and finer relaxation by at most 6%. Cells 1.5 times as wide moved it by at most 3% for four rough faces and by +13% for an oxidised one, and raised four lone adsorbates' cross-sections by 0 to 23%. A smearing of 0.2 eV can itself change a face's reflections. Quantum wave packets, in tight-binding models fitted to DFT, were run on wide unrelaxed films 4 to 10 nm thick, with a lifetime of 15 fs. Their rise over the bulk's resistivity was the following multiple of this model's for the same finite film: 1.07 to 1.4 for rough Cu(111) and Cu(100), 1.4 to 1.6 for rough Rh(111), 1.6 to 2.4 for rough Mo(100), 0.8 to 0.9 for flat Cu(111), 1.2 to 1.3 for flat Rh(111), and 1.6 to 1.9 for flat Mo(100). On flat Cu(100) they gave a rise of 2 to 4%, where this model gives under 0.5%."], "members": [{"member": "CoSi2(111), ending in Si that lies 0.77 Å above the next layer, of Co", "note": "It has one in each 147 Å².", "r²SCAN": 1.48, "PBEsol": 1.36, "LAK": 1.45}, {"member": "CoSi2(100), ending in Si", "note": "It has one in each 113 Å². In this cell the flat bare face is reconstructed, with its outermost atoms 0.23 Å rms off the crystal's period. It may differ in another cell or when warm.", "r²SCAN": -1.62, "PBEsol": -1.69, "LAK": -1.53}, {"member": "CoSi2(110)", "note": "It has one in each 120 Å². In this cell the flat bare face is reconstructed, with its outermost atoms 0.06 Å rms off the crystal's period. It may differ in another cell or when warm.", "r²SCAN": 3.6, "PBEsol": 3.32, "LAK": 3.79}], "agreement": {"margin": 0.2, "all methods": {"on_each_member's_sign": {"agree": 3, "disagree": 0}, "on_each_pair's_order": {"agree": 3, "disagree": 0}}, "PBEsol against r²SCAN": {"on_each_member's_sign": {"agree": 3, "disagree": 0}, "on_each_pair's_order": {"agree": 3, "disagree": 0}, "mean_difference": -0.157, "mean_absolute_difference_as_percent_of_the_mean_size": 7.0, "mean_absolute_difference_in_changes_between_members_as_percent_of_their_mean_size": 4.0}, "LAK against r²SCAN": {"on_each_member's_sign": {"agree": 3, "disagree": 0}, "on_each_pair's_order": {"agree": 3, "disagree": 0}, "mean_difference": 0.0833, "mean_absolute_difference_as_percent_of_the_mean_size": 4.6, "mean_absolute_difference_in_changes_between_members_as_percent_of_their_mean_size": 4.2}}}]}